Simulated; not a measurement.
{"formula": "CaAgZnIn", "space_group": "F-43m", "property": "optical response and colour of a metal", "method": {"name": "r²SCAN", "program": "dft", "known_error": "In our tests on 21 metals, its reflectance near 633 nm missed the measured one by 4 percentage points in the median, but by 19 to 28 in copper, TiN and AuAl₂, and in an earlier test by 38 in VN."}, "notes": ["The spectrum is that of independent particles, without local fields or spin–orbit coupling. The free electrons' damping isn't calculated, but taken as 0.1 eV. The transitions between bands are smeared by 0.1 eV, and their lifetimes, which would smooth peaks and dips, are left out.", "A reflectance is a flat surface's at normal incidence, and the colour is that of its mirror reflection in daylight. They and ε are means over polarisations. The film is free-standing and has that mean ε, and the sunlight is AM1.5G. The sphere is far smaller than the wavelength, and a value for a range is a mean over photon energy. The dip is the lowest clear local minimum from 390 to 750 nm, and its place is only rough.", "r²SCAN puts the filled d bands of Ag too high, so any transitions from them begin too low, in a true metal by some tenths of an eV.", "The lowest plasmon is taken as the first energy at which ε₁ rises through zero with an ε₂ under 2, or under 5 if that zero is sharp. The strongest peak of energy loss can lie far higher. Over 8 eV ε₁ often grazes zero, so the plasmon can be many eV wide, and another zero could have counted. Its energy hasn't been tested against measurement."], "structure": {"cell": {"a": 6.936}, "sites": [["Ca", "4a", 0, 0, 0], ["Ag", "4c", 0.25, 0.25, 0.25], ["Zn", "4d", 0.75, 0.75, 0.75], ["In", "4b", 0.5, 0.5, 0.5]], "relaxed_in": "r²SCAN", "starting_structure": "a calculated one from the Alexandria database"}, "values": {"unscreened_plasma_energy_of_free_electrons_eV": 5.82, "lowest_plasmon_eV": 10.54, "interband_onset_eV": null, "reflectance_percent": {"450 nm": 62, "550 nm": 75, "633 nm": 81, "650 nm": 81}, "permittivity_at_633_nm": {"ε1": -24, "ε2": 16}, "dip_in_reflectance": {"wavelength_nm": 420, "reflectance_percent": 58}, "interband_ε2": {"0.5 eV": 25, "0.75 eV": 26, "1 eV": 27, "1.25 eV": 38, "1.5 eV": 45, "2 eV": 14, "3 eV": 9.6, "5 eV": 5.5}, "plasmonic_quality_−ε1/ε2_at_633_nm": 1.5, "colour_CIELAB": {"L*": 89, "a*": 1, "b*": 11, "C*": 11}, "sunlight_absorbed_by_an_opaque_piece_percent": 29, "daylight_through_a_10_nm_film_percent": 29, "absorption_of_a_small_sphere_in_water_um2_per_um3": {"400 to 700 nm": 18, "700 to 1350 nm": 3.4}, "mean_interband_ε2_from_800_to_2500_nm": 31}, "ground_state": {"method": "r²SCAN", "program": "dft", "energy_above_hull_meV_per_atom": 85, "magnetic_order": "none"}, "notes_on_the_results": {"notes": ["The mean ε₁ first rises through zero at 1.10 eV, but with an ε₂ of 33 that is too damped to count as a plasmon. The lowest zero that is sharp, or has little loss, is the plasmon at 10.54 eV.", "Up to 8 eV, the mean ε₂ of the transitions between bands has local peaks of 48 at 1.6 eV and 7.8 at 3.9 eV. It is already over 1 at 0.3 eV, the lowest energy that is looked at, so no onset is given. A clear window, in which it stays under 1 just above the plasmon, is looked for only where the plasmon lies under 5 eV.", "Between 0.5 and 5 eV, a small sphere of it in water absorbs with its most prominent peak at 3.52 eV, where its cross-section for each volume is 69 μm² per μm³ and ε is −3.9 + 5.4i. By 5 eV that cross-section has risen further, to 94. The sphere's plasmon needs ε₁ near −3.5 and a small ε₂."]}, "run_times": {"this_property": ["r²SCAN single point with independent-particle optics (4 atoms, 9×9×9 k-mesh, 58 bands, k·p interpolation between the k-points): 22 s on 4 vCPUs (AMD EPYC)."]}}